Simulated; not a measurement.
{"formula": "VPt8", "space_group": "I4/mmm", "property": "electric field gradients and quadrupole couplings", "method": {"name": "r²SCAN", "program": "dft", "known_error": "In our tests on 74 crystals, 83 quadrupole couplings of various elements lay typically 10% from the measured ones, and within 25% four times in five, though small ones can be far off."}, "notes": ["The gradients are for atoms at rest. Vzz is the tensor's principal value of largest size. A coupling is the size of eQVzz/h, for the isotope's tabulated quadrupole moment Q (Stone, IAEA, INDC(NDS)-0833, 2021). A site's number counts its element's sites in the structure's order.", "Spin–orbit coupling is left out, which can move the gradients at and beside Pt. In our tests it moved some heavy elements' by next to nothing, and Bi's in Bi₂Se₃ by over half."], "caution": "Some of these results are doubtful; see the notes after them.", "structure": {"cell": {"a": 8.335, "c": 3.878}, "sites": [["V", "2a", 0, 0, 0], ["Pt", "8h", 0.3395, 0.3395, 0], ["Pt", "8i", 0.3281, 0, 0]], "relaxed_in": "r²SCAN", "starting_structure": "a calculated one from the Materials Project"}, "values": {"sites": {"V": {"Vzz_1e21_V_per_m2": -1.13, "asymmetry": 0.0, "Vzz_axis": "along c", "isotope": "51V", "quadrupole_coupling_size_MHz": 1.42, "highest_NQR_line_MHz": 0.305}, "Pt1": {"Vzz_1e21_V_per_m2": null}, "Pt2": {"Vzz_1e21_V_per_m2": null}}}, "ground_state": {"method": "r²SCAN", "program": "dft", "energy_above_hull_meV_per_atom": 0, "magnetic_order": "none"}, "notes_on_the_results": {"notes": ["In 10²¹ V/m², Vzz comes out as −6.61 (asymmetry 0.40) at Pt1 and +4.48 (asymmetry 0.09) at Pt2. That isn't given as a value, since it's what is left of large parts that cancel, on which our codes have disagreed.", "By Löwdin's projections, V's d orbitals hold 3.74 electrons, and dxy + dx²−y² − (dxz + dyz)/2 − dz² is −0.06, with z along the axis of Vzz. These counts move charge from anions to cations, so they compare only between sites with like neighbours, and to about 0.03 electron. A positive imbalance makes Vzz more positive, but uneven p orbitals, which aren't counted, often outweigh it."]}, "run_times": {"this_property": ["r²SCAN single point with electric field gradients (9 atoms, 3,000 k-points): 20 s on 16 vCPUs (AMD EPYC).", "r²SCAN single point with electric field gradients (9 atoms, 1,440 k-points): 45 s on 4 vCPUs (Intel Xeon).", "r²SCAN single point (9 atoms, 648 k-points): 29 s on 4 vCPUs (AMD EPYC).", "Together these used 10 vCPU-minutes."]}}